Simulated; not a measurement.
{"formula": "SrZrO3", "space_group": "Pnma", "property": "dielectric response", "method": {"name": "r²SCAN perturbation theory, at 0 K", "program": "dft", "known_error": "In our tests against measurements, in r²SCAN, electronic permittivities under 5, in transition metals' compounds, were typically 10% off (4 crystals), and static ones from 20 to 40 were 16% off (20, mostly measured at room temperature)."}, "notes": ["The indices and the reflectance, at normal incidence, hold well below the gap and above the vibrations, and the polarisability is by Clausius and Mossotti's relation. A single permittivity is a mean over directions, and the single index and the reflectance follow from the mean electronic permittivity. The principal indices are listed lowest first, and the birefringence is their spread.", "Tensors have x along a and y in the plane of a and b, and a Born tensor is that of the atom at its site's listed position, with a row for each direction of the field. An element's sites are numbered in the structure's order.", "The listed frequencies are harmonic, at Γ and transverse, with each degenerate set given once. Stability away from Γ wasn't calculated.", "The remaining notes are on the crystal's structure and ground state.", "The gap in r²SCAN is typically 20 to 30% too narrow, by our tests."], "values": {"static_permittivity": 35.6, "electronic_permittivity": 4.25, "ionic_permittivity": 31.3, "refractive_index": 2.06, "principal_refractive_indices": [2.057, 2.06, 2.066], "birefringence": 0.009, "reflectance_below_the_gap": 0.12, "electronic_polarisability_Å3_per_formula_unit": 8.62, "static_permittivity_tensor": [[36.5, 0, 0], [0, 37.5, 0], [0, 0, 32.8]], "electronic_permittivity_tensor": [[4.24, 0, 0], [0, 4.23, 0], [0, 0, 4.27]], "born_charges_e": [{"site": "Sr", "mean": 2.47, "tensor": [[2.45, 0, 0.14], [0, 2.43, 0], [0.12, 0, 2.53]]}, {"site": "Zr", "mean": 5.86, "tensor": [[5.84, -0.07, -0.2], [-0.14, 5.87, -0.33], [0.3, 0.46, 5.87]]}, {"site": "O1", "mean": -2.78, "tensor": [[-1.79, 0, -0.08], [0, -4.55, 0], [-0.01, 0, -1.99]]}, {"site": "O2", "mean": -2.77, "tensor": [[-3.25, 0.07, 1.35], [0.08, -1.87, 0.01], [1.32, 0.01, -3.2]]}], "infrared_active_frequencies_cm-1": [95, 104, 115, 136, 142, 152, 195, 204, 209, 212, 212, 238, 249, 261, 269, 318, 323, 325, 368, 386, 464, 473, 489, 496, 506], "permittivity_that_each_adds": [0.72, 1.35, 3.41, 1.37, 3.06, 1.91, 1.67, 3.81, 4.6, 1.25, 2.21, 0.51, 1.47, 0.39, 0.29, 0.61, 0.56, 0.28, 0.03, 0.0, 0.03, 0.0, 0.67, 0.63, 0.53], "other_optical_frequencies_cm-1": [97, 98, 109, 119, 128, 130, 136, 144, 146, 148, 158, 175, 202, 246, 256, 283, 289, 316, 317, 325, 389, 402, 410, 438, 463, 489, 538, 540, 545, 719, 759, 787], "highest_polar_longitudinal_frequency_cm-1": 708}, "measured": ["The measured static permittivity is 32, an average over directions, at room temperature, by capacitance measurements, on a heavily twinned crystal (Coh et al., arXiv:1005.2767, 2010).", "A static permittivity can change greatly with temperature where a phonon is soft.", "Measured: static permittivity 30 (perovskite, ceramic).", "Measured: static permittivity 38 (ceramic, 293 K).", "Measured: static permittivity 30 (ceramic, at 11 GHz)."], "structure": {"cell": {"a": 5.84, "b": 8.209, "c": 5.793}, "sites": [["Sr", "4c", 0.0306, 0.25, 0.4933], ["Zr", "4a", 0, 0, 0], ["O", "4c", 0.4812, 0.25, 0.5745], ["O", "8d", 0.2145, 0.5393, 0.7143]], "relaxed_in": "r²SCAN", "starting_structure": "a measured one from the Crystallography Open Database"}, "ground_state": {"method": "r²SCAN", "program": "dft", "energy_above_hull_meV_per_atom": 0, "magnetic_order": "none"}, "notes_on_the_results": {"notes": ["Of the 31.3 that the ions add to the mean permittivity, 4.60 comes from the vibration at 209 cm⁻¹ (kinetic energy 58% Zr and 37% O), 3.81 from that at 204 cm⁻¹ (52% O and 43% Zr) and 3.41 from that at 115 cm⁻¹ (45% O, 37% Zr and 17% Sr). The lowest vibration that adds 0.1 or more is at 95 cm⁻¹ (84% Sr and 12% Zr), and adds 0.72. The polar vibrations' mean frequency, weighted by what each adds and taken over inverse squares, is 165 cm⁻¹.", "The lowest optical vibration's kinetic energy is 84% Sr and 12% Zr, and the highest one's 100% O.", "The structure's symmetry forbids piezoelectricity."]}, "run_times": {"this_property": ["r²SCAN DFPT Γ-point phonons, permittivity and Born charges with their ground state (20 atoms, 36 k-points, 144-point k-mesh for the field's response in a reduced basis): 3.1 min on 16 vCPUs (AMD EPYC)."]}}